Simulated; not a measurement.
{"formula": "BaV(PO4)2", "space_group": "C2/m", "property": "orbital make-up of the electronic states", "method": {"name": "r²SCAN+U (U = 1 eV on V), with Löwdin's projections of the states", "program": "our DFT code", "known_error": "In our tests on eleven compounds of Cr to Ni, VASP's U, which acts on other orbitals than our DFT code's, gave the d states 1 to 9 points more of the valence edge, in one made the lowest empty state another band's, and moved the d states' centre up by up to 0.4 eV and the anion's p down by up to 0.6 in the five where those were compared, while another choice of orbitals often changes a share by 10 to 60% of itself."}, "notes": ["Our DFT code projects the states on free atoms' orbitals, made orthogonal by Löwdin's method, and our own script averages over energy, so counts and shares are approximate.", "A shell's centre is the mean energy of the middle 80% of its filled states, over all its element's atoms, and its marks are the means around their 10% and 90% points. Its count includes its share of the bonds, so a formally empty shell has one too.", "What a shell has below the lowest energy that is counted, as in the 2s bands of N, O and F, is left out, so its count can be short.", "Energies are from the valence-band top, and states are counted down to −12 eV, or −17 for Ba 5p. A shell may have gaps between its marks, so its centre is a mean and needn't be a level. Weight in a distant band can pull a mark far out, and the centre too.", "The U lowers the filled states of the shell that it acts on and raises the empty ones, so these figures depend on its size.", "The shares of the highest filled and the lowest empty state are means over any states that are degenerate with them. Those within 0.3 eV can differ, since a flatter band nearby can outweigh that state.", "The rest of the states lies in shells that aren't named, such as most elements' outer s, or in no orbital, as between the atoms. Most metals' empty p shells aren't projected on, so their neighbours' counts and shares take in part of that weight.", "The empty d shell of Ba is projected on for the shares, and not for the counts.", "The d shell of Ba is wide enough to take in part of the neighbours' states, so its weight in the filled states can be too high.", "These states are calculated without spin–orbit coupling, which would split Ba 5p.", "The remaining notes are on the crystal's structure and ground state.", "r²SCAN+U can choose the wrong magnetic order, or give one to a crystal that really has none.", "A U can give moments to a compound with one d electron that really has none, as it does the metal SrVO₃, and VO₂, whose ions really pair."], "caution": "The crystal's structure or ground state is in some doubt; see the notes after the results.", "values": {"filled_shells": {"Ba 5p": {"electrons_per_atom": 6.0, "centre_eV": -10.82, "lower_mark_eV": -10.9, "upper_mark_eV": -9.8}, "V 3d": {"electrons_per_atom": 2.9, "centre_eV": -3.49, "lower_mark_eV": -7.6, "upper_mark_eV": -0.1}, "P 3p": {"electrons_per_atom": 1.0, "centre_eV": -5.71, "lower_mark_eV": -7.2, "upper_mark_eV": -2.9}, "O 2p": {"electrons_per_atom": 5.0, "centre_eV": -3.51, "lower_mark_eV": -7.1, "upper_mark_eV": -1.3}}, "shares_within_0.3_eV_of_the_valence_band_top_percent": {"V 3d": 64, "O 2p": 32, "P 3p": 1, "Ba 5d": 1, "the rest": 3}, "shares_within_0.3_eV_of_the_conduction_band_bottom_percent": {"V 3d": 76, "O 2p": 19, "P 3p": 1, "the rest": 3}, "shares_of_the_highest_filled_state_percent": {"V 3d": 61, "O 2p": 35, "Ba 5d": 1, "the rest": 3}, "shares_of_the_lowest_empty_state_percent": {"V 3d": 79, "O 2p": 16, "P 3p": 2, "the rest": 2}}, "structure": {"cell": {"a": 8.104, "b": 5.202, "c": 7.749, "beta": 95.49}, "sites": [["Ba", "2a", 0, 0, 0], ["V", "2c", 0, 0, 0.5], ["P", "4i", 0.3699, 0, 0.7046], ["O", "4i", 0.2246, 0, 0.5596], ["O", "4i", 0.3151, 0, 0.8858], ["O", "8j", 0.0254, 0.257, 0.3192]], "relaxed_in": "r²SCAN+U (U = 1 eV on V)", "starting_structure": "a calculated one, made by putting other elements into a structure from the Materials Project or the Crystallography Open Database and relaxing it with the learned potential PET-OMat"}, "ground_state": {"method": "r²SCAN+U", "program": "our DFT code", "energy_above_hull_meV_per_atom": 0, "magnetic_order": "antiferromagnetic"}, "notes_on_the_results": {"notes": ["The highest energy at which Ba 5p holds most of the states is −10.76 eV, and the next band begins 1.35 eV above that.", "The remaining notes are on the crystal's structure and ground state.", "The electrons with a U may settle in several states, and this is the lowest that a search found in this cell."]}, "run_times": {"this_property": ["Our DFT code, r²SCAN+U single point with density of states, 2 runs (24 atoms, 96 k-points, 672-point k-mesh for the density of states, spin-polarised): 3.5 to 3.7 min each on 16 vCPUs (AMD EPYC).", "Of these, the runs added for the analysis of the shells (methods run: r²SCAN+U) used 56 vCPU-minutes.", "Of these, the runs added for the analysis of the band edges (methods run: r²SCAN+U) used 60 vCPU-minutes.", "A calculation may also rest on runs that weren't added for it."]}}